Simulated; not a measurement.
{"formula": "Tl4HfTe4", "space_group": "R-3", "property": "orbital make-up of the electronic states", "method": {"name": "r²SCAN+rVV10, with Löwdin's projections of the states", "program": "our DFT code", "known_error": "In our tests on 61 crystals, our DFT code and VASP agreed within 0.05 eV on a centre and 1 point on a share nine times in ten, but another choice of orbitals often changes a share by 10 to 60% of itself, and typically moves a centre by 0.1 eV, or by 0.3 for an early metal's d and 0.7 for a metal's p."}, "notes": ["Our DFT code projects the states on free atoms' orbitals, made orthogonal by Löwdin's method, and our own script averages over energy, so counts and shares are approximate.", "A shell's centre is the mean energy of the middle 80% of its filled states, over all its element's atoms, and its marks are the means around their 10% and 90% points. Its count includes its share of the bonds, so a formally empty shell has one too.", "Energies are from the valence-band top, and states are counted down to −17 eV. A shell may have gaps between its marks, so its centre is a mean and needn't be a level. Weight in a distant band can pull a mark far out, and the centre too.", "The shares of the highest filled and the lowest empty state are means over any states that are degenerate with them. Those within 0.3 eV can differ, since a flatter band nearby can outweigh that state.", "The rest of the states lies in shells that aren't named, such as most elements' outer s, or in no orbital, as between the atoms. Most metals' empty p shells aren't projected on, so their neighbours' counts and shares take in part of that weight.", "These states are calculated without spin–orbit coupling, which would split Hf 5d, Te 5p and Tl 6p.", "The remaining notes are on the crystal's structure and ground state.", "Without spin–orbit coupling, a narrow gap in r²SCAN+rVV10 of a compound of Sb, Te, Hg or Tl can be too wide as well as too narrow.", "With spin–orbit coupling a gap in r²SCAN+rVV10 is usually too narrow, so it needn't be nearer the real one than the gap without."], "caution": "The crystal's structure or ground state is in some doubt; see the notes after the results.", "values": {"filled_shells": {"Tl 6s": {"electrons_per_atom": 1.8, "centre_eV": -5.17, "lower_mark_eV": -6.9, "upper_mark_eV": -1.5}, "Tl 6p": {"electrons_per_atom": 1.2, "centre_eV": null, "lower_mark_eV": null, "upper_mark_eV": -1.1}, "Hf 5d": {"electrons_per_atom": 2.8, "centre_eV": null, "lower_mark_eV": null, "upper_mark_eV": -1.2}, "Te 5s": {"electrons_per_atom": 1.7, "centre_eV": -10.9, "lower_mark_eV": -11.9, "upper_mark_eV": -7.9}, "Te 5p": {"electrons_per_atom": 4.4, "centre_eV": -2.24, "lower_mark_eV": -4.9, "upper_mark_eV": -0.8}}, "shares_within_0.3_eV_of_the_valence_band_top_percent": {"Te 5p": 75, "Tl 6s": 12, "Tl 6p": 7, "Hf 5d": 3, "Te 5s": 1, "the rest": 1}, "shares_within_0.3_eV_of_the_conduction_band_bottom_percent": {"Hf 5d": 51, "Tl 6p": 25, "Te 5p": 17, "Te 5s": 2, "Tl 6s": 2, "the rest": 3}, "shares_of_the_highest_filled_state_percent": {"Te 5p": 79, "Tl 6s": 13, "Tl 6p": 6, "the rest": 1}, "shares_of_the_lowest_empty_state_percent": {"Hf 5d": 53, "Tl 6p": 34, "Te 5p": 10, "the rest": 3}}, "structure": {"cell": {"a": 14.659, "c": 14.183}, "sites": [["Tl", "18f", 0.051, 0.4403, 0.5778], ["Tl", "18f", 0.0631, 0.2585, 0.4249], ["Hf", "3a", 0, 0, 0], ["Hf", "6c", 0, 0, 0.2554], ["Te", "18f", 0.0348, 0.1731, 0.1235], ["Te", "18f", 0.0435, 0.1883, 0.6503]], "relaxed_in": "r²SCAN+rVV10", "starting_structure": "a calculated one from the Materials Project"}, "ground_state": {"method": "r²SCAN+rVV10", "program": "our DFT code", "energy_above_hull_meV_per_atom": 0, "magnetic_order": "none"}, "notes_on_the_results": {"notes": ["Part of Tl 6p lies far down, among the s bands, which pull its lower mark down to −11.1 eV, and can pull its centre too, which comes out at −4.20 eV, so neither is given as a value.", "Part of Hf 5d lies far down, among the s bands, which pull its lower mark down to −8.7 eV, and can pull its centre too, which comes out at −2.89 eV, so neither is given as a value.", "The remaining notes are on the crystal's structure and ground state.", "The ground state's band edges weren't searched for again with spin–orbit coupling, so its gap with that may be too wide."]}, "run_times": {"this_property": ["Our DFT code, r²SCAN+rVV10 single point with density of states (27 atoms, 3×3×3 k-mesh, 6×6×6 k-mesh for the density of states): 1.7 min on 16 vCPUs (AMD EPYC)."]}}